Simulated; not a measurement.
{"formula": "Ba6RhP2Cl3", "space_group": "C2/m", "property": "relaxed structure and formation energy", "method": {"name": "r²SCAN+rVV10", "program": "dft"}, "notes": ["A learned potential took the relaxation's first steps, and DFT finished it. No distortion of lower symmetry was looked for, except any that an order of spins or orbitals brings, so the crystal may be unstable against one.", "The hull is built from a list of measured and predicted phases of these elements, in the same method. Most of those were relaxed by a learned potential and then loosely by DFT, which in a few left the potential's cell as it was.", "In our tests the cohesive energies of 22 transition metals missed by 0.4 eV per atom on average, and a compound carries its elements' errors in proportion.", "A label such as Ba1 counts that element's sites, in the structure's order.", "The formation energy is relative to bcc Ba, fcc Rh, black P (measured enthalpies usually start from red P or else from white P, which lies higher) and Cl₂ molecules.", "Our list of phases has no other structure of this formula, so none was compared.", "In our tests on compounds of Rh, Ir, Pd, Pt or Au with oxygen or a halogen, the gap in r²SCAN+rVV10 was typically 30 to 50% narrower than HSE06's, which may itself be too wide."], "structure": {"cell": {"a": 7.916, "b": 13.711, "c": 7.948, "beta": 109.4}, "sites": [["Ba", "4i", 0.2504, 0, 0.7789], ["Ba", "8j", 0.2364, 0.1623, 0.2223], ["Rh", "2a", 0, 0, 0], ["P", "4g", 0, 0.3333, 0], ["Cl", "2d", 0, 0.5, 0.5], ["Cl", "4h", 0, 0.1678, 0.5]], "relaxed_in": "r²SCAN+rVV10", "before_relaxation": {"source": "a calculated one from the Alexandria database", "space_group": "C2/m", "cell": {"a": 7.988, "b": 13.835, "c": 8.18, "beta": 109.01}, "sites": [["Ba", "4i", 0.2537, 0, 0.7818], ["Ba", "8j", 0.2364, 0.1634, 0.2191], ["Rh", "2a", 0, 0, 0], ["P", "4g", 0, 0.3333, 0], ["Cl", "2d", 0, 0.5, 0.5], ["Cl", "4h", 0, 0.1671, 0.5]]}}, "values": {"formation_energy_eV_per_atom": -1.76, "energy_above_hull_meV_per_atom": 0, "cohesive_energy_eV_per_atom": 4.28, "band_gap_eV": 1.78, "gap_is_direct": false, "least_direct_gap_eV": 1.79, "density_g_per_cm3": 4.47, "volume_Å3_per_atom": 33.9, "magnetic_order": "none", "dimensions_of_bonding": 3, "is_polar": false, "nearest_neighbours_Å": {"Ba–Rh": 3.05, "Ba–P": 3.15, "Ba–Cl": 3.33}, "neighbours": {"Ba1": "1 Rh at 3.05 Å, 2 P at 3.15 Å and 3 Cl (2 at 3.35 and 1 at 3.42 Å)", "Ba2": "1 Rh at 3.06 Å, 2 P at 3.15 Å and 3 Cl (1 at 3.33, 1 at 3.34 and 1 at 3.41 Å)", "Rh": "6 Ba (2 at 3.05 and 4 at 3.06 Å) [octahedron, angles 87 to 93°]", "P": "6 Ba at 3.15 Å", "Cl1": "6 Ba (4 at 3.33 and 2 at 3.42 Å)", "Cl2": "6 Ba (2 at 3.34, 2 at 3.35 and 2 at 3.41 Å)"}, "lowest_mixture_of_other_formulas": [{"formula": "Ba2PCl", "space_group": "R-3m", "share_of_atoms": 0.667, "formation_energy_eV_per_atom": -1.997, "structure_is_from": "the Materials Project"}, {"formula": "Ba3RhCl2", "space_group": "Immm", "share_of_atoms": 0.25, "formation_energy_eV_per_atom": -1.608, "structure_is_by_analogy": true}, {"formula": "Ba2Rh3", "space_group": "Cmce", "share_of_atoms": 0.059, "formation_energy_eV_per_atom": -0.186, "structure_is_from": "OQMD"}, {"formula": "Ba3Rh", "space_group": "C2/m", "share_of_atoms": 0.024, "formation_energy_eV_per_atom": -0.191, "structure_is_by_analogy": true}], "energy_above_that_mixture_meV_per_atom": -11}, "notes_on_the_results": {"notes": ["Through its 2 P and 3 Cl, each Ba shares edges with 8 Ba, and corners with 9 Ba (Ba–P/Cl–Ba 83 to 180°). That count leaves out Rh.", "No moments survive from a start with parallel spins.", "The band gap is indirect, from the zone-boundary point k = (0, 1, 0.5) to a point near k = (0.44, 0, −0.64). The least direct gap lies at the zone-boundary point k = (0, 1, 0.5). Here k is in the reciprocal axes of the conventional cell."], "on_the_method": {"known_error": "On compounds with a large volume per atom in our tests, it missed measured formation enthalpies by 0.06 eV per atom and volumes by 1.7% on average. Its competing phases and elements may have used any of our builds. Put on one zero, their energies agreed within 0.13 meV per atom in nine of ten, but about one magnetic run in fifty ended in another state."}}, "run_times": {"relaxation_and_ground_state": ["The learned potential PET-MAD, first guess at the structure, which DFT may not use (12 atoms): 11 s on 4 vCPUs (AMD EPYC).", "r²SCAN+rVV10 single point (12 atoms, 3×3×3 k-mesh, spin-polarised): 23 s on 4 vCPUs (Intel Xeon).", "r²SCAN+rVV10 single point (12 atoms, 96 k-points): 14 s on 16 vCPUs (Intel Xeon).", "r²SCAN+rVV10 relaxation (12 atoms, 3×3×3 k-mesh, 5 steps): 15 s on 16 vCPUs (Intel Xeon).", "r²SCAN+rVV10 single point with band energies, 2 runs (12 atoms, 3×3×3 k-mesh): 7 s (bands at 67 k-points) and 15 s (bands at 80 k-points) on 16 vCPUs (Intel Xeon).", "Together these used 16 vCPU-minutes."]}}